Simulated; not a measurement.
{"formula": "Na3Bi2ScSe6", "space_group": "C2/m", "property": "refractive index and optical absorption", "method": {"name": "r²SCAN with spin–orbit coupling, by independent particles, with the shift that would give HSE06's gap without the coupling, and without excitons, local fields or phonons", "program": "dft", "known_error": "In our tests it missed 15 measured gaps of compounds of Tl, Pb or Bi by 0.4 eV on average, mostly too low, and eight refractive indices were 4% too high."}, "notes": ["Each transition is smeared by 0.1 eV, which limits how well an onset is placed.", "The remaining notes are on the crystal's structure and ground state.", "Without spin–orbit coupling, the gap in r²SCAN+rVV10 of a compound of Pb, Bi or Po can be far wider than the real one, as it is in PbTe and Bi₂Te₃.", "With spin–orbit coupling a gap in r²SCAN+rVV10 is usually too narrow, so it needn't be nearer the real one than the gap without."], "caution": "Some of these results are doubtful; see the notes after them.", "structure": {"cell": {"a": 7.114, "b": 12.331, "c": 7.287, "beta": 109.09}, "sites": [["Na", "2a", 0, 0, 0], ["Na", "4g", 0, 0.3252, 0], ["Bi", "4h", 0, 0.1654, 0.5], ["Sc", "2d", 0, 0.5, 0.5], ["Se", "4i", 0.2646, 0, 0.7342], ["Se", "8j", 0.2349, 0.3429, 0.733]], "relaxed_in": "r²SCAN+rVV10", "starting_structure": "a calculated one from the Alexandria database"}, "values": {"refractive_index_at_long_wavelengths": 3.08, "electronic_permittivity": 9.51, "refractive_index_at_589_nm": 4.51, "refractive_index_at_589_nm_by_polarisation": {"perpendicular to the ab plane": 3.44, "along a": 4.9, "along b": 5.02}, "birefringence_at_long_wavelengths": 0.423, "birefringence_at_589_nm": 1.584, "abbe_number": null, "onset_of_direct_absorption_at_1_per_μm_eV": 1.93, "onset_above_band_gap_eV": 0.31, "onset_of_direct_absorption_at_10_per_μm_eV": 2.05, "direct_absorption_at_589_nm_per_μm": 18, "efficiency_of_an_ideal_solar_cell_0.5_μm_thick_by_direct_absorption_percent": 19.6}, "ground_state": {"method": "r²SCAN+rVV10", "program": "dft", "energy_above_hull_meV_per_atom": 9, "magnetic_order": "none"}, "notes_on_the_results": {"notes": ["Every transition is moved up by 0.26 eV, which without the coupling would make the least direct gap 2.49 eV, as in HSE06. The coupling narrows r²SCAN's least direct gap by 0.57 eV, to 1.66 eV, which the shift makes 1.91 eV. It narrows r²SCAN's band gap by 0.57 eV, and the same change turns the 2.19 eV in HSE06 into 1.62 eV.", "The absorption at 589 nm is rough: near that height above the edge, a sum on this k-mesh without the coupling can give over three times the converged absorption. The absorption that is given below without the coupling is the converged one.", "The polarisations' onsets lie close together: their spread, from where one reaches 1 per μm to where all do, is 0.06 eV.", "Up to 9 eV, the mean ε₂, smoothed by 0.1 eV, has peaks of 9.6 at 2.2 eV, 12 at 3.0 eV and 12 at 5.1 eV.", "Light of 589 nm lies above the direct gap, so the index there is the real part of a complex one, which we haven't tested and which can change fast with the wavelength. The mean index doesn't rise from 656 nm to 486, where it is 3.93 and 3.62, so it has no Abbe number.", "Sunlight (AM1.5G) offers 24.8 mA/cm² above the band gap of 1.62 eV, of which a film 500 nm thick on a mirror, with no reflection at its front, absorbs 16.2 by direct transitions. With only the radiative loss of a perfect absorber with that gap, a film's efficiency would be 19.6%.", "Without the coupling, by the same functional and shift, absorption would reach 1 per μm at 2.58 eV, which is 0.39 eV above its band gap of 2.19 eV; the spread between polarisations would be 0.15 eV; the index at 589 nm would be 3.42; a film's efficiency would be 9.4%."]}, "run_times": {"this_property": ["r²SCAN single point, 2 runs (12 atoms): 12 s (36 k-points) and 38 s (135 k-points) on 4 vCPUs (Intel Xeon).", "r²SCAN single point with band energies (12 atoms, 36 k-points, bands at 80 k-points): 6 s on 16 vCPUs (AMD EPYC).", "r²SCAN single point with band energies (12 atoms, 36 k-points, bands at 23 k-points): 19 s on 4 vCPUs (Intel Xeon).", "HSE06 single point with band energies (12 atoms, 36 k-points, bands at 6 k-points): 34 s on 16 vCPUs (Intel Xeon).", "r²SCAN+SOC single point with band energies (12 atoms, 36 k-points, with a search for the band edges over many further k-points): 20 s on 16 vCPUs (Intel Xeon).", "r²SCAN+SOC single point with independent-particle optics (12 atoms, 36 k-points, 972-point k-mesh for the optics, 286 bands): 10 min on 16 vCPUs (Intel Xeon).", "r²SCAN single point with independent-particle optics (12 atoms, 36 k-points, 972-point k-mesh for the optics, 143 bands): 79 s on 16 vCPUs (Intel Xeon).", "r²SCAN single point with independent-particle optics (12 atoms, 4×4×4 k-mesh, 143 bands, k·p interpolation between the k-points): 2.0 min on 4 vCPUs (Intel Xeon).", "Together these used 3.5 vCPU-hours."]}}